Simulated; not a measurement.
{"formula": "Rb2Ge2Se5", "space_group": "C2/c", "property": "electric field gradients and quadrupole couplings", "method": {"name": "r²SCAN+rVV10", "program": "dft", "known_error": "In our tests on 74 crystals, 83 quadrupole couplings of various elements lay typically 10% from the measured ones, and within 25% four times in five, though small ones can be far off."}, "notes": ["The gradients are for atoms at rest. Vzz is the tensor's principal value of largest size. A coupling is the size of eQVzz/h, for the isotope's tabulated quadrupole moment Q (Stone, IAEA, INDC(NDS)-0833, 2021). A site's number counts its element's sites in the structure's order.", "The remaining notes are on the crystal's structure and ground state.", "The gap in r²SCAN+rVV10 is typically 20 to 30% too narrow, by our tests."], "caution": "Some of these results are doubtful; see the notes after them.", "values": {"sites": {"Rb1": {"Vzz_1e21_V_per_m2": -3.54, "asymmetry": 0.27, "Vzz_axis": "at 30° to its shortest bond (to Se)", "isotope": "87Rb", "quadrupole_coupling_size_MHz": 11.4, "highest_NQR_line_MHz": 5.78}, "Rb2": {"Vzz_1e21_V_per_m2": 2.16, "asymmetry": 0.9, "Vzz_axis": "towards a neighbouring Se", "isotope": "87Rb", "quadrupole_coupling_size_MHz": 6.98, "highest_NQR_line_MHz": 3.93}, "Ge1": {"Vzz_1e21_V_per_m2": -6.39, "asymmetry": 0.27, "isotope": "73Ge", "quadrupole_coupling_size_MHz": 30.3, "highest_NQR_line_MHz": 5.02}, "Ge2": {"Vzz_1e21_V_per_m2": -6.97, "asymmetry": 0.14, "isotope": "73Ge", "quadrupole_coupling_size_MHz": 33.0, "highest_NQR_line_MHz": 5.5}, "Se1": {"Vzz_1e21_V_per_m2": -41.4, "asymmetry": 0.42}, "Se2": {"Vzz_1e21_V_per_m2": -38.6, "asymmetry": 0.33}, "Se3": {"Vzz_1e21_V_per_m2": -36.3, "asymmetry": 0.45}, "Se4": {"Vzz_1e21_V_per_m2": 39.4, "asymmetry": 0.11}, "Se5": {"Vzz_1e21_V_per_m2": -39.9, "asymmetry": 0.4}, "Se6": {"Vzz_1e21_V_per_m2": 42.6, "asymmetry": 0.07}}}, "structure": {"cell": {"a": 16.034, "b": 16.036, "c": 9.392, "beta": 106.86}, "sites": [["Rb", "8f", 0.1343, 0.0742, 0.1225], ["Rb", "8f", 0.1556, 0.3654, 0.3891], ["Ge", "8f", 0.0683, 0.2025, 0.6165], ["Ge", "8f", 0.1074, 0.3736, 0.9096], ["Se", "4e", 0, 0.5387, 0.25], ["Se", "4e", 0, 0.8888, 0.25], ["Se", "8f", 0.0417, 0.2843, 0.05], ["Se", "8f", 0.1223, 0.1228, 0.4656], ["Se", "8f", 0.1789, 0.2858, 0.7743], ["Se", "8f", 0.2113, 0.4489, 0.0735]], "relaxed_in": "r²SCAN+rVV10", "starting_structure": "a calculated one from the Materials Project"}, "ground_state": {"method": "r²SCAN+rVV10", "program": "dft", "energy_above_hull_meV_per_atom": 0, "magnetic_order": "none"}, "notes_on_the_results": {"notes": ["Where the asymmetry is near 1, Vzz's sign and axis say little.", "The remaining notes are on the crystal's structure and ground state.", "Learned potentials relaxed some other structures of this formula and put them higher, and DFT didn't calculate them, so one may still be lower."]}, "run_times": {"this_property": ["r²SCAN+rVV10 single point with electric field gradients (36 atoms, 40 k-points): 62 s on 16 vCPUs (Intel Xeon)."]}}